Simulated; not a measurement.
{"formula": "Na2NiPtO4", "space_group": "P2/m", "property": "magnetic ordering temperature, exchange couplings and magnons", "method": {"name": "r²SCAN+U (U = 2.4 eV on Ni) fit to collinear orders' energies, with a classical Monte Carlo", "program": "The DFT code and UppASD 6.0.2", "known_error": "On oxides and fluorides with a U it was mostly too low, and came within a quarter of the measured ordering temperature for 7 of 9 in our first test but only 1 of 11 in a second, where it gave 0.1 to 2 times the measured one, and it was far too high for a ferromagnetic iodide."}, "notes": ["These values belong to the calculated collinear order, which may well not be the real one, and another order would have others.", "The couplings are from the energies of collinear orders, with the relaxed crystal held. 20 runs were made, in cells of up to 32 atoms. The k-meshes have 36 to 60 points.", "The Curie–Weiss temperature is much rougher than an ordering temperature, and can have the wrong sign where couplings compete.", "A coupling's neighbours are the number of such pairs that an atom of its first site has, on average.", "With the same couplings, quantum spins S would have mean-field and Curie–Weiss temperatures (S + 1)/S times as large as these classical ones.", "With a U the couplings and magnons may still be too strong. Classical spins order too low, which can hide that in the temperature.", "The values leave out spin–orbit coupling.", "The remaining notes are on the crystal's structure and ground state.", "In our tests on oxides of divalent Mn or Ni, the gap in r²SCAN with a U was mostly too narrow, by up to 1.8 eV.", "r²SCAN+U can choose the wrong magnetic order, or give one to a crystal that really has none."], "caution": "Some of these results are doubtful; see the notes after them.", "structure": {"cell": {"a": 5.363, "b": 3.091, "c": 5.487, "beta": 109.02}, "sites": [["Na", "1a", 0, 0, 0], ["Na", "1e", 0.5, 0.5, 0], ["Ni", "1f", 0, 0.5, 0.5], ["Pt", "1g", 0.5, 0, 0.5], ["O", "2m", 0.2407, 0, 0.7043], ["O", "2n", 0.2776, 0.5, 0.2999]], "relaxed_in": "r²SCAN+U (U = 2.4 eV on Ni)", "starting_structure": "a calculated one from the Alexandria database"}, "values": {"neel_temperature_K": 9.3, "mean_field_temperature_K": 25, "curie_weiss_temperature_K": 8.6, "model_keeps_the_order": null, "magnon_bandwidth_meV": null, "mean_spins_with_what_they_induce_μB": {"Ni": 2.0}, "chief_couplings": [{"pair": "Ni–Ni", "distance_Å": 3.09, "neighbours": 2, "spins": "parallel", "J_meV": 2.91}, {"pair": "Ni–Ni", "distance_Å": 5.36, "neighbours": 2, "spins": "opposed", "J_meV": -0.07}, {"pair": "Ni–Ni", "distance_Å": 6.19, "neighbours": 2, "spins": "parallel", "J_meV": -0.61}, {"pair": "Ni–Ni", "distance_Å": 6.19, "neighbours": 4, "spins": "opposed", "J_meV": -0.45}, {"pair": "Ni–Ni", "distance_Å": 6.3, "neighbours": 2, "spins": "opposed", "J_meV": -0.11}, {"pair": "Ni–Ni", "distance_Å": 6.3, "neighbours": 4, "spins": "parallel", "J_meV": -0.06}]}, "ground_state": {"method": "r²SCAN+U", "program": "dft", "energy_above_hull_meV_per_atom": 0, "magnetic_order": "antiferromagnetic"}, "notes_on_the_results": {"notes": ["They are fitted to E = −Σ J e·e over pairs of unit vectors, so a positive J favours parallel spins. There are 7 couplings, out to 6.3 Å, which take in those of longer bonds. Of the couplings, 1 is too small to tell from none, and taken as none. The fit misses the energies by 0.02 meV per spin, where those energies span 7.8 meV per spin.", "All of one atom's couplings add up to: Ni +6.50 meV. In such a sum each counts as positive where it favours this order. In the model, parallel spins lie 2.1 meV per spin above this order, with the structure held.", "Cooled in UppASD, the model ends in a spiral or canted state, 0.02 meV per spin below this order. That gain is 0.6% of the cooled state's energy. In that state the Ni–Ni pairs at 6.30 Å that are parallel in this order have a mean cosine of −0.91, and the Ni–Ni pairs at 6.30 Å that are opposed in this order have a mean cosine of +0.88. The gain is under twice what the fit misses its own energies by, so it doesn't show which state is really lower.", "In a classical Monte Carlo (UppASD) the cooled state orders at 9.3 K, against 25 K in mean field. That state isn't the collinear order that was calculated, but is nearly level with it and has no net moment either, so its temperatures are taken for the crystal's. In one direction its order has next to no stiffness, since its layers or chains are hardly coupled or since couplings cancel, and a lone layer or chain of such spins never quite orders. So the Monte Carlo's figure is only an estimate: the temperature at which the order spreads across the finite sample that was simulated, or across one of its layers. Whether and where the real crystal orders would depend on its anisotropy and on quantum fluctuations, which are left out."]}, "run_times": {"this_property": ["r²SCAN+U single point, 14 runs (16 atoms, 60 k-points, spin-polarised): 7 to 12 s each on 4 vCPUs (AMD EPYC), summing to 2.3 min.", "r²SCAN+U single point, 6 runs (32 atoms, 36 k-points, spin-polarised): 6 to 20 s each on 16 vCPUs, summing to 60 s.", "UppASD, classical Heisenberg Monte Carlo temperature scan with the model's ground state (2 spins and 16 couplings per cell, supercells of some thousands of spins): 41 s on 16 vCPUs (AMD EPYC).", "Together these used 36 vCPU-minutes."]}}